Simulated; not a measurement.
{"step": "CH2CH* → CH2* + CH*", "face": "Ir(100)", "about": "Part of a network of reactions for the thermal atomic layer deposition of Ir on itself. The slab was cut from the crystal at rev-vdW-DF2's lattice (a = 3.859 Å), and is 7.7 Å thick, with its lowest 60% of atoms held. In rev-vdW-DF2 its surface energy is 22% above that of the lowest face that was tried, (111). In rev-vdW-DF2's tests of this slab with Cl, CO and an adatom, a finer k-mesh than the energies' moved an energy of adsorption by up to 0.009 eV (0.5%), a wider cell (where the site was the same) by 0.02 eV (0.9%), and more held layers by 0.06 eV (3.3%), where the percentages are of those energies' mean size. This face is as it was cut. A real clean Ir(100) takes on a denser, nearly hexagonal top layer, which many adsorbates undo, and which wasn't calculated.", "method": "Plane-wave PAW DFT in our DFT code. rev-vdW-DF2 made the structures and vibrations, from starts that learned potentials proposed, and r²SCAN+rVV10, optB88-vdW and RPBE are single points on those structures. optB88-vdW is close kin to rev-vdW-DF2, so their agreement shows little, and RPBE has no dispersion, so it binds large fragments too weakly. A star marks what is adsorbed. Each fragment is alone in its cell on a clean face, where a film that grows is crowded and rough. Energies are electronic, with no zero-point energy unless they say so. The slab is Ir80, with its lowest 48 atoms held, in a cell of 1.19 nm² by 22.5 Å, with a dipole correction. Its k-mesh is 2×2 shifted for structures and 3×3 shifted for energies, which are extrapolated from a Gaussian smearing of 0.2 eV. Each energy had a search for lower electronic states. rev-vdW-DF2's also tested for a magnet, and the other methods have spin only where it found one. Wavenumbers are with the slab held still, so by the reduced mass the stretch of a bond to one of its atoms is too low, by up to about half where that atom is much the lighter. Reactants and products are each at their lowest found, and apart, from runs that aren't among those timed here. Atoms count as bonded within 1.22 times the sum of their covalent radii plus 0.1 Å, and hollows of different stacking aren't told apart.", "search": "The learned potential PET-MAD began 18 scans and 40 guesses with the bonds half made, and refined the lowest, which it also tried at 24 other places. Another learned potential climbed from 32 copies of the lowest tops. DFT tried 1 of the lowest paths, and a lower one may exist. Moves between sites and conformers are taken to be faster than the step. One calculator jumped between all these structures, which is the likely cause of any warning on its trajectory's energy.", "known_errors": ["Against 15 barriers of small molecules on Ru, Rh, Ir and NiAl, derived from measurements (three are those of functionals that match molecular beams, one of them RPBE), the mean absolute error was 0.41 eV (46% of the mean size) in rev-vdW-DF2, 0.50 (55%) in r²SCAN+rVV10, 0.35 (39%) in optB88-vdW and 0.16 (18%) in RPBE. On average rev-vdW-DF2 put the 7 from the gas 0.56 eV (77%) too low, the 5 splittings on the surface 0.29 eV (31%) too low and the 3 recombinations 0.28 eV (22%) too high. In rev-vdW-DF2, 29 differences between them of over 0.2 eV (0.87 on average) were 58% off, and 86% had the right sign. So rev-vdW-DF2 missed our pass mark (0.2 eV and 25%, with differences under 50% off and 85% right in sign). RPBE met it. Trends between faces are barely tested. No measured case had a halogen, a precursor or a large ligand, or was on Mo or a silicide.", "A random 162 steps were searched again on PET-MAD alone, about three times as hard and from another seed. In rev-vdW-DF2 its top was over 0.1 eV lower (about 14% of a typical barrier) in 24, and that much higher in 11. Only 10 of the lower ones were converged saddles that lead to the products, and those were at most 0.5 eV lower.", "As a test of the program alone, VASP made r²SCAN+rVV10 single points on the same structures for 1099 steps of smaller fragments without spin. Its barriers differed from our DFT code's by a mean 0.004 eV (0.6% of their mean size), and by at most 0.03."], "outcome": "The top is a saddle that was converged on DFT's forces, with a negative curvature along its mode. DFT relaxations from its two sides gave the structures before and after it. Those could stop at 0.05 eV/Å, so either may be a shelf and no true minimum.", "top_above_the_reactants_eV": {"rev-vdW-DF2": 0.84, "r²SCAN+rVV10": 0.84, "optB88-vdW": 0.79, "RPBE": 0.8, "range": "0.05 eV, 6% of their mean size (0.05 eV without RPBE)"}, "reaction_energy_eV": {"rev-vdW-DF2": -0.42, "r²SCAN+rVV10": -0.49, "optB88-vdW": -0.43, "RPBE": -0.47, "range": "0.07 eV, 15% of their mean size (0.07 eV without RPBE)", "signs": "agree"}, "rates": {"about": "By transition-state theory, at kT/h over the highest in free energy of the top and the two sides, with no tunnelling, diffusion or count of equivalent paths. Where two fragments meet, a constant is per site, and is to be multiplied by both coverages. The adsorbate's atoms vibrate harmonically on a rigid slab, with imaginary modes and those under 50 cm⁻¹ raised to that, which understates the entropy of what is loosely bound.", "°C": [200, 300, 400], "forward": {"rev-vdW-DF2_zero_point_change_to_the_top_eV": 0.02, "rev-vdW-DF2_prefactor_over_the_top_at_300_°C_per_s": "7.8e+12", "log10_rate_constant_per_s": {"rev-vdW-DF2": [3.6, 5.3, 6.5], "r²SCAN+rVV10": [3.6, 5.3, 6.4], "optB88-vdW": [4.2, 5.7, 6.8], "RPBE": [4.1, 5.7, 6.8], "range": [0.6, 0.4, 0.4], "range_without_RPBE": [0.6, 0.4, 0.4]}}, "backward": {"rev-vdW-DF2_zero_point_change_to_the_top_eV": 0.0, "rev-vdW-DF2_prefactor_over_the_top_at_300_°C_per_s": "4.1e+12", "log10_rate_constant_per_s": {"rev-vdW-DF2": [-0.8, 1.5, 3.2], "r²SCAN+rVV10": [-1.6, 0.9, 2.6], "optB88-vdW": [-0.4, 1.9, 3.5], "RPBE": [-0.9, 1.5, 3.1], "range": [1.2, 1.0, 0.9], "range_without_RPBE": [1.2, 1.0, 0.9]}}}, "in_rev-vdW-DF2": {"apart": {"CH2CH*": "C to 2 Ir (×2); H to 1 Ir", "CH2*": "C to 2 Ir", "CH*": "C to 4 Ir"}, "along_the_path": {"before": {"eV_against_the_top_on_the_structures_mesh": -0.68, "parting_C1–C3_Å": 1.44, "bonded": "C to 2 Ir (×2); H to 1 Ir"}, "top": {"eV_against_the_top_on_the_structures_mesh": 0.0, "parting_C1–C3_Å": 1.91, "bonded": "C to 2 Ir (×2)"}, "after": {"eV_against_the_top_on_the_structures_mesh": -1.21, "parting_C1–C3_Å": 3.22, "bonded": "C to 4 Ir; C to 2 Ir"}}, "at_the_top": {"bonds_to_the_slab_Å": {"C1–Ir(s)": [1.96, 1.97], "C3–Ir(s)": [2.09, 2.18]}, "own_bonds_Å": {"C1–H2": 1.1, "C1–C3": 1.91, "C3–H4": 1.11, "C3–H5": 1.1}, "bader_charge_e": -0.34, "bader_charges_e": {"C1": -0.29, "H2": 0.1, "C3": -0.31, "H4": 0.09, "H5": 0.07}, "work_function_eV": {"clean": 5.81, "with_it": 5.33}, "d_band_centre_of_the_bonded_atoms_when_clean_eV": -2.02, "largest_move_of_a_slab_atom_Å": 0.2, "wavenumbers_cm-1": "379i 245 307 451 510 612 649 763 787 888 959 1288 2899 3019 3021", "structure_Å": "C1 0.00 0.00 1.51; H2 -0.43 0.04 2.52; C3 1.55 -1.11 1.70; H4 1.88 -0.16 2.16; H5 1.43 -1.90 2.45; Ir(s) 0.04 -1.45 0.17; Ir(s) 0.11 1.38 0.12; Ir(s) 2.84 -1.38 0.07"}}, "run_times": ["a search for a fragment's poses with the learned potential PET-MAD (85 atoms): 226 s on 16 vCPUs (Intel Xeon).", "a search for a step's saddles with the learned potential PET-MAD (85 atoms): 1,022 s on 16 vCPUs (AMD EPYC).", "rev-vdW-DF2 search for a saddle and its ends in our DFT code, with the learned potential PET-MAD choosing the steps (85 atoms): 396 s on 16 vCPUs (AMD EPYC).", "rev-vdW-DF2 relaxation of a slab in our DFT code (80 atoms): 58 s on 16 vCPUs (Intel Xeon).", "rev-vdW-DF2 single point on a slab in our DFT code, with a search for lower electronic states, 3 runs (80 to 85 atoms): 42 to 916 s each on 16 vCPUs (AMD EPYC, Intel Xeon).", "r²SCAN+rVV10 single point on a slab in our DFT code, with a search for lower electronic states, 2 runs (80 to 85 atoms): 184 to 319 s each on 16 vCPUs (AMD EPYC, Intel Xeon).", "optB88-vdW single point on a slab in our DFT code, with a search for lower electronic states, 2 runs (80 to 85 atoms): 58 to 99 s each on 16 vCPUs (AMD EPYC, Intel Xeon).", "RPBE single point on a slab in our DFT code, with a search for lower electronic states, 2 runs (80 to 85 atoms): 76 to 84 s each on 16 vCPUs (AMD EPYC, Intel Xeon).", "searches for saddles and their ends with a learned potential, and not DFT (85 atoms): 10 s on one shared H100.", "rev-vdW-DF2 force constants of an adsorbate by finite differences in our DFT code (85 atoms): 1,680 s on 16 vCPUs (Intel Xeon)."]}